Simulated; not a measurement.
{"material": "amorphous Mo₇₇Fe₂₃", "nominal_atomic_percent": {"Fe": 23.0, "Mo": 77.0}, "how_its_cells_were_made": "The learned potential PET-OMat-S 1.0 cooled 6 melts of about 100 atoms (starting temperature 2100 to 2200 K) at 16 to 150 K/ps, with its pressure corrected to DFT's, to 45% of their starting temperature, and then to 300 K in a few ps. VASP, in r²SCAN at one k-point, with collinear spin from a ferromagnetic start, then relaxed each glass's atoms and volume at 0 K. So fast a quench leaves more disorder than a real glass has, and the composition may really crystallise or unmix.", "cell": "Number 4 of 6. One cell's values scatter about the glass's.", "atoms_in_the_cell": {"Fe": 23, "Mo": 77}, "structure": {"method": "A learned potential's quench, relaxed in r²SCAN by VASP.", "cubic_cell_side_angstrom": 11.461, "positions_angstrom": {"Fe": [[3.98, 1.24, 8.9], [2.5, 0.38, 1.98], [3.14, 9.65, 5.73], [10.56, 5.73, 2.09], [11.25, 5.81, 7.0], [8.38, 8.22, 1.71], [1.97, 5.09, 2.3], [5.99, 9.04, 9.3], [3.7, 7.04, 1.48], [1.33, 8.71, 4.39], [1.09, 4.79, 8.66], [0.83, 9.98, 2.37], [5.17, 10.52, 7.53], [2.29, 5.97, 6.54], [8.53, 7.3, 8.65], [10.9, 1.76, 5.21], [10.47, 2.0, 1.46], [1.44, 2.26, 0.93], [1.96, 7.24, 8.59], [1.8, 11.04, 4.39], [0.24, 0.75, 2.99], [9.55, 6.43, 11.35], [2.85, 4.45, 4.54]], "Mo": [[6.22, 4.26, 7.27], [4.76, 5.77, 5.72], [3.87, 7.9, 10.23], [7.58, 5.65, 1.58], [0.16, 4.41, 0.21], [1.92, 0.33, 10.15], [7.32, 10.41, 0.11], [4.98, 2.8, 5.18], [6.61, 0.14, 5.55], [5.38, 5.99, 11.39], [8.08, 2.62, 5.72], [4.41, 0.22, 4.01], [6.78, 10.38, 2.91], [10.62, 0.28, 8.88], [2.36, 3.18, 9.92], [9.16, 0.76, 10.94], [4.82, 5.02, 2.82], [8.99, 0.39, 6.7], [8.88, 3.58, 0.22], [6.08, 6.54, 8.53], [5.43, 9.03, 5.02], [3.88, 1.82, 11.46], [6.43, 2.06, 3.38], [0.49, 3.41, 3.23], [8.95, 0.71, 3.86], [11.22, 2.37, 10.19], [8.94, 3.52, 2.88], [11.06, 8.39, 0.52], [8.62, 5.18, 7.16], [6.11, 7.38, 3.13], [5.4, 8.86, 0.9], [4.24, 7.91, 7.19], [10.02, 9.58, 7.58], [6.06, 3.44, 1.06], [7.59, 11.11, 8.85], [3.0, 9.87, 8.54], [3.36, 4.52, 0.38], [9.35, 9.4, 10.35], [0.99, 3.82, 6.09], [1.46, 1.81, 7.85], [8.78, 6.47, 3.87], [0.54, 6.1, 4.43], [5.15, 0.29, 1.48], [7.05, 6.98, 5.97], [7.01, 4.7, 4.43], [8.36, 2.57, 8.83], [3.64, 0.63, 6.44], [10.81, 10.37, 4.82], [10.11, 4.88, 9.38], [10.42, 2.99, 7.48], [10.54, 8.26, 3.27], [2.13, 1.92, 4.77], [10.98, 7.28, 9.15], [4.77, 10.84, 10.4], [7.83, 1.27, 1.54], [3.68, 5.52, 8.84], [3.65, 9.42, 2.84], [1.59, 6.45, 11.03], [8.36, 9.37, 4.64], [6.56, 1.68, 10.58], [9.61, 10.49, 1.92], [3.64, 2.71, 2.63], [0.08, 11.25, 0.3], [1.04, 8.3, 6.69], [0.7, 9.41, 9.6], [3.23, 7.04, 4.13], [7.27, 7.56, 10.92], [9.8, 7.57, 6.04], [7.56, 4.92, 10.03], [3.51, 3.44, 7.19], [1.0, 10.92, 6.98], [2.47, 9.45, 0.31], [7.34, 9.16, 7.17], [5.17, 3.62, 9.67], [1.4, 7.53, 2.1], [10.03, 4.41, 4.98], [6.09, 1.61, 7.68]]}}, "density": {"method": "The volume that VASP's r²SCAN gave after the learned potential's quench.", "known_error": "Against 31 measured amorphous metals it was 3% high on average, and its root-mean-square error in a change was 9%.", "g_per_cm3": 9.57}}